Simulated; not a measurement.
{"defect": "Si in place of Al", "place": "3.1 Å from the electrode's outer plane at interface 1, in the amorphous Al₂O₃", "stack": "amorphous Al₂O₃ between W(110) electrodes with 6.2 more O per nm²", "series": ["Si in place of the oxide's cation, in a stack of amorphous Al₂O₃ between W(110) electrodes with 6.2 more O per nm², by its depth", "Impurities in place of the oxide's cation at interface 1, in a stack of amorphous Al₂O₃ between W(110) electrodes with 6.2 more O per nm², by the element", "Si in place of the oxide's cation at the interface, for amorphous Al₂O₃ between electrodes, by the electrode"], "model": "The clean cell has 259 atoms and an area of 114 Å², with sides of 10.4 and 11.0 Å. It repeats the electrode and the oxide with no vacuum, so it's a shorted capacitor with two interfaces, whose outer planes of metal are 19.1 Å apart. The electrode is 5 atomic planes of bcc W(110). It has r²SCAN's lattice. The oxide has 7 O atoms beyond its formula for each interface. So thin a glass lies partly in layers along the electrodes. The learned potential PET-MAD melted the oxide and cooled it over 19 ps to its bulk's density, with springs that kept the electrode whole and the layers from mixing. r²SCAN took the lowest of 3 such stacks, tried 14 local disturbances on it (none of the last round lowered it by over 0.06 eV), and relaxed its atoms and period. It is one model, and a real interface has many structures. A barrier comes from a straight line through the oxide's inner potentials, extended towards the metal, though in a glass they can bend. ", "method": "Plane-wave PAW DFT, with waves that fade out about a cutoff of 510 eV and end at 561, a shifted 2×2×1 k-mesh and 0.2 eV of Gaussian smearing, extrapolated to none. The meta-GGA r²SCAN relaxed all the atoms. The screened hybrid HSE06, the meta-GGA LAK and the GGA PBEsol are single points on its structures. Each functional's last run had a search for lower electronic states, and a free spin unless a note says otherwise. A hybrid gives the oxide the widest gap of these, and is the least suited to the metal. The learned potential PET-MAD relaxed 16 starts at this site. r²SCAN relaxed 3 of the resulting forms. Before r²SCAN's lowest form was chosen, another learned potential relaxed 64 distortions of the best so far, and r²SCAN relaxed 1 of the new forms that it gave. The lattice is the clean stack's. Every formation energy includes r²SCAN's step to a 4×4×1 mesh, which is +0.03 eV. The oxide's band edges are its bulk's in the same functional, lined up by the potential at its inner atoms. A glass's lie in the tails of its bands. The cell is neutral, so any charge on the defect comes from the electrodes, whose Fermi level sets it. Every value is for this cell's 8.8 × 10¹³ defects per cm², with no correction to a lone defect. Inside the oxide that density favours smaller charges, lowers a positive defect's levels and raises a negative one's. No value has vibrations or temperature.", "known_errors": "Against 10 measured barriers for electrons, in stacks with stoichiometric interfaces, HSE06 was 1.34 eV off on average (42% of their size), mostly too low. That failed our check, as it did no better between like cases than predicting no change. Against 8 measured barriers for electrons, in stacks with oxidised interfaces, HSE06 was 0.80 eV off on average (25% of their size), mostly too low. That failed our check, as it did no better between like cases than predicting no change. A defect's shift of the barrier had the measured sign in 9 of 9 cases in HSE06, as a median over sites, though 7 of those medians were under 0.1 eV. No formation energy or size of a shift was checked. Where this model's barriers differ from a real gate's, a defect inside the oxide can take another charge there, and its energy differs by about its charge times that. In r²SCAN, doubling the cell's area (at one k-point) lowered the formation energies of charged defects inside the oxide by 0.07 to 0.21 eV in HfO₂ (four cases, averaging 3.5% of their mean size) and by 0.4 to 0.5 eV in SiO₂ (three, 23%). It moved two in amorphous Al₂O₃ by −0.1 and +0.7 eV, the second of which had rebuilt the small cell's glass, and two at an interface by up to 0.06 eV. A harder search, from other random starts, agreed within 0.02 eV in 22 of 23 sampled cases, and lowered one O vacancy in a glass by 1.4 eV (23%). Both used only PET-MAD. Further starts from another learned potential lowered 5 of 50 cases by over 0.1 eV, by a median of 0.4 eV (19%) and up to 4.8, and the method says whether this case had those. No search annealed, so a lower form can still be missed, above all in a glass.", "notes": ["In HSE06, LAK and r²SCAN the program warned that some Bader basins are unstable, as they can be in a metal, so those atoms' charges are less sure."], "conventions": "A formation energy exchanges atoms with Si and fcc Al. A solid element has its r²SCAN structure and no spin, and a hybrid's energy for a metal is a doubtful zero. Edges and peaks count from the Fermi level, and the near atoms' places from the defect, with z rising through the oxide from interface 1 to 2. The barrier runs from the Fermi level to the oxide's conduction edge. The bands' shift fades towards a far electrode because the two are shorted. The barrier's shift follows that of the bands back to the nearer interface, and a positive one raises the electrode's effective work function. A peak is one in the density of Kohn–Sham states on the oxide's atoms near the defect, between −5 and +2.8 eV, and isn't a charge transition level. An orbital of both spins that lay wholly on those atoms would count as two states.", "the_site_in_the_clean_stack_in_r²SCAN": [{"atom": "Al201", "bonds_angstrom": ["O 1.71", "O 1.74", "O 1.74", "O 1.78"], "bader_charge": 2.58}], "formation_energy_eV": {"HSE06": 1.23, "LAK": 1.42, "r²SCAN": 1.34, "PBEsol": 1.16}, "electron_barrier_of_the_clean_interface_eV": {"HSE06": 1.41, "LAK": 1.11, "r²SCAN": 1.11, "PBEsol": 0.68}, "shift_of_that_barrier_eV": {"HSE06": -0.21, "LAK": -0.2, "r²SCAN": -0.2, "PBEsol": -0.18}, "agreement_of_the_functionals": {"formation_energy": "the same sign in all, with a spread of 0.26 eV, or 20% of its mean size", "shift_of_the_barrier": "the same sign in all, with a spread of 0.03 eV, or 15% of its mean size"}, "relaxed_structure": {"r²SCAN": {"bonds_angstrom": {"Si260": {"O86": 1.6, "O228": 1.6, "O149": 1.61, "O184": 1.66}}, "new_bonds_between_host_atoms_angstrom": {"O101–Al165": 1.89}, "broken_bonds_angstrom": {"W77–O86": 3.18, "W78–O101": 2.79, "Al165–O228": 2.7}, "largest_move_of_a_host_atom_angstrom": {"within 5 Å": 0.66, "beyond": 0.24}, "near_atoms_angstrom": {"Si260": [0.0, 0.0, 0.0], "O86": [-0.09, -0.55, -1.49], "O228": [-1.35, 0.02, 0.86], "O149": [1.12, -0.93, 0.68], "O184": [0.6, 1.55, 0.08], "Al96": [0.65, -1.95, 2.13], "Al167": [2.61, 1.47, 0.13], "Al93": [-2.49, 1.36, 1.18], "O248": [2.37, 1.14, -1.64], "O162": [-0.74, -2.79, 1.11], "O101": [-2.72, 0.37, -1.58], "Al219": [0.09, 3.01, -1.11], "Al102": [3.0, -1.42, 0.4], "O181": [2.68, -1.55, -1.39], "Al190": [0.72, 2.89, 1.62], "O194": [-1.05, 2.7, 1.78], "W67": [-1.46, -0.41, -3.06]}}}, "other_minima_without_the_electronic_search": {"r²SCAN": [{"eV_higher": 0.58, "bonded_to": "four O"}]}, "electrons": {"HSE06": {"oxide_edges_nearest_the_defect_in_the_clean_stack_eV": {"valence": -4.02, "conduction": 1.42}, "those_edges_as_the_layer_of_defects_shifts_them_eV": {"valence": -4.17, "conduction": 1.26}, "peaks_that_it_adds_in_that_gap": "none found", "bader_electrons_gained_by_the_electrode": 0.47, "bader_charges": {"Si260": 3.31, "O86": -1.51, "O228": -1.69, "O149": -1.71, "O184": -1.75}, "their_changes_from_the_clean_stack": {"O86": -0.08, "O228": 0.01, "O149": 0.0, "O184": 0.0}, "spin_on_the_near_atoms_muB": 0.0, "shift_of_the_oxide's_bands_eV_by_distance_from_that_interface": {"4 Å": -0.16, "7 Å": -0.13, "10 Å": -0.09, "13 Å": -0.06, "15 Å": -0.03}}, "LAK": {"oxide_edges_nearest_the_defect_in_the_clean_stack_eV": {"valence": -3.36, "conduction": 1.12}, "those_edges_as_the_layer_of_defects_shifts_them_eV": {"valence": -3.52, "conduction": 0.96}, "peaks_that_it_adds_in_that_gap": "none found", "bader_electrons_gained_by_the_electrode": 0.51, "bader_charges": {"Si260": 3.36, "O86": -1.53, "O228": -1.71, "O149": -1.72, "O184": -1.75}, "their_changes_from_the_clean_stack": {"O86": -0.08, "O228": 0.01, "O149": 0.0, "O184": 0.0}, "spin_on_the_near_atoms_muB": 0.0, "shift_of_the_oxide's_bands_eV_by_distance_from_that_interface": {"4 Å": -0.15, "7 Å": -0.13, "10 Å": -0.09, "13 Å": -0.06, "15 Å": -0.03}}, "r²SCAN": {"oxide_edges_nearest_the_defect_in_the_clean_stack_eV": {"valence": -3.25, "conduction": 1.12}, "those_edges_as_the_layer_of_defects_shifts_them_eV": {"valence": -3.4, "conduction": 0.97}, "peaks_that_it_adds_in_that_gap": "none found", "bader_electrons_gained_by_the_electrode": 0.48, "bader_charges": {"Si260": 3.33, "O86": -1.5, "O228": -1.7, "O149": -1.72, "O184": -1.75}, "their_changes_from_the_clean_stack": {"O86": -0.08, "O228": 0.01, "O149": 0.0, "O184": 0.0}, "spin_on_the_near_atoms_muB": 0.0, "shift_of_the_oxide's_bands_eV_by_distance_from_that_interface": {"4 Å": -0.15, "7 Å": -0.13, "10 Å": -0.09, "13 Å": -0.06, "15 Å": -0.03}}, "PBEsol": {"oxide_edges_nearest_the_defect_in_the_clean_stack_eV": {"valence": -2.93, "conduction": 0.69}, "those_edges_as_the_layer_of_defects_shifts_them_eV": {"valence": -3.07, "conduction": 0.55}, "peaks_that_it_adds_in_that_gap": "none found", "bader_electrons_gained_by_the_electrode": 0.43, "bader_charges": {"Si260": 3.24, "O86": -1.45, "O228": -1.65, "O149": -1.68, "O184": -1.72}, "their_changes_from_the_clean_stack": {"O86": -0.08, "O228": 0.02, "O149": 0.01, "O184": 0.01}, "spin_on_the_near_atoms_muB": 0.0, "shift_of_the_oxide's_bands_eV_by_distance_from_that_interface": {"4 Å": -0.14, "7 Å": -0.12, "10 Å": -0.08, "13 Å": -0.06, "15 Å": -0.03}}}, "run_times": ["search of the defect's forms with the learned potential PET-MAD (259 atoms): 212 s on 16 vCPUs (AMD EPYC).", "relaxation with r²SCAN, 5 runs (259 atoms): 66 to 535 s each on 16 vCPUs (AMD EPYC, AMD EPYC 9755, Intel Xeon 6975P-C).", "single point with r²SCAN, 2 runs (259 atoms): 133 to 381 s each on 32 vCPUs (AMD EPYC).", "relaxations with a learned potential, and not DFT (259 atoms): 13 s on one shared H100.", "single point with r²SCAN, 2 runs (259 atoms): 14 to 37 s each on one H100.", "single point with HSE06 (259 atoms): 115 s on one H200.", "single point with HSE06 (259 atoms): 154 s on one H100.", "single point with LAK (259 atoms): 511 s on 32 vCPUs (AMD EPYC).", "single point with LAK (259 atoms): 50 s on one H100.", "single point with PBEsol (259 atoms): 203 s on 32 vCPUs (AMD EPYC).", "single point with PBEsol (259 atoms): 24 s on one H100."]}